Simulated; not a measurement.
{"formula": "Re2NS2Cl11", "space_group": "C2/c", "property": "refractive index and optical absorption", "method": {"name": "r²SCAN+rVV10 by independent particles, moved to HSE06's gap, without excitons, local fields, phonons or spin–orbit coupling", "program": "dft", "known_error": "We have no test on magnets, and in our tests on 54 other crystals with direct gaps over 1.2 eV, it missed the refractive index measured below the gap by 3% on average."}, "notes": ["In a magnet one shift for all transitions is crude, and those within an ion's own shell, which colour many such crystals, are missing. If p, d or f levels of Re form a band edge, spin–orbit coupling mixes them, which can brighten a weak or forbidden transition, though not one that parity forbids.", "Spin–orbit coupling, which is left out, may change the gap and this spectrum.", "The onsets share the error of HSE06's gap. In our one test on a magnet of a 4d or 5d metal HSE06's gap was about 2 eV wider than the measured one, and in 44 magnetic insulators of 3d metals it missed by 0.7 eV on average.", "Coordinates of k are in the reciprocal axes of the conventional cell.", "The remaining notes are on the crystal's structure and ground state.", "Without a U, the gap in r²SCAN+rVV10 of a compound with moments on an open d shell can be several times too narrow.", "The magnetic orders were compared without spin–orbit coupling, which is strong on Re, and can change which is lowest.", "r²SCAN+rVV10 can choose the wrong magnetic order, or give one to a crystal that really has none."], "structure": {"cell": {"a": 11.814, "b": 12.625, "c": 11.364, "beta": 107.19}, "sites": [["Re", "8f", 0.0993, 0.1749, 0.2161], ["N", "4e", 0, 0.7072, 0.25], ["S", "8f", 0.0782, 0.326, 0.8791], ["Cl", "4e", 0, 0.0147, 0.25], ["Cl", "8f", 0.0864, 0.2513, 0.4086], ["Cl", "8f", 0.085, 0.4847, 0.8957], ["Cl", "8f", 0.1182, 0.1015, 0.0377], ["Cl", "8f", 0.1926, 0.3282, 0.1851], ["Cl", "8f", 0.226, 0.4004, 0.6699]], "relaxed_in": "r²SCAN+rVV10", "starting_structure": "a measured one from the Crystallography Open Database"}, "values": {"refractive_index_at_long_wavelengths": 2.13, "electronic_permittivity": 4.55, "refractive_index_at_589_nm": 2.46, "refractive_index_at_589_nm_by_polarisation": {"along b": 2.23, "at 25° from c": 2.43, "at 42° from a": 2.7}, "birefringence_at_long_wavelengths": 0.115, "birefringence_at_589_nm": 0.475, "abbe_number": null, "onset_of_direct_absorption_at_1_per_μm_eV": 2.11, "onset_above_band_gap_eV": 0.02, "onset_of_direct_absorption_at_10_per_μm_eV": 2.75, "direct_absorption_at_589_nm_per_μm": 0, "efficiency_of_an_ideal_solar_cell_0.5_μm_thick_by_direct_absorption_percent": 12.3}, "ground_state": {"method": "r²SCAN+rVV10", "program": "dft", "energy_above_hull_meV_per_atom": 50, "magnetic_order": "antiferromagnetic"}, "notes_on_the_results": {"notes": ["Every transition is moved up by 0.96 eV, which makes the least direct gap 2.11 eV, as in HSE06. The band gap in HSE06 is 2.08 eV, and without phonons nothing is absorbed between the two.", "The transition across r²SCAN+rVV10's least direct gap, at the zone-boundary point k = (0, 1, 0), is forbidden or nearly so: its Kane energy 2|p|²/m is under 0.01 eV. The first transition at that point whose mean Kane energy is 1 eV or more lies 1.68 eV higher.", "The polarisations' onsets lie close together: their spread, from where one reaches 1 per μm to where all do, is 0.03 eV.", "Up to 9 eV, the mean ε₂, smoothed by 0.1 eV, has 7 peaks, of which the lowest in energy and the most prominent are 0.58 at 2.2 eV, 5.9 at 3.7 eV, 3.4 at 6.3 eV and 4.9 at 8.4 eV.", "The mean index rises by 0.1789 from 656 to 486 nm, for an Abbe number of 8.2, which doesn't count, since the crystal absorbs at or near those wavelengths.", "Sunlight (AM1.5G) offers 12.8 mA/cm² above the band gap of 2.08 eV, of which a film 500 nm thick on a mirror, with no reflection at its front, absorbs 7.6. With only the radiative loss of a perfect absorber with that gap, a film's efficiency would be 12.3%."]}, "run_times": {"this_property": ["HSE06 single point with band energies (32 atoms, 12 k-points, bands at 3 k-points, spin-polarised): 1.9 min on 32 vCPUs (Intel Xeon).", "r²SCAN+rVV10 single point with independent-particle optics (32 atoms, 50 k-points, 291 bands, k·p interpolation between the k-points, spin-polarised): 6.6 min on 16 vCPUs (Intel Xeon).", "r²SCAN+rVV10 single point with independent-particle optics (32 atoms, 50 k-points, 1 k-point for the optics, 68 empty bands, spin-polarised): 4.0 min on 16 vCPUs (Intel Xeon).", "Together these used 3.9 vCPU-hours."]}}